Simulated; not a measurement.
{"formula": "Rh2AuSn", "space_group": "Fm-3m", "property": "Mössbauer parameters", "of": {"nucleus": "197Au"}, "method": {"name": "r²SCAN", "program": "dft", "known_error": "In our tests on ten salts, and no alloy, its splittings missed the measured ones by 0.4 mm/s on average, and by as much where they were small."}, "notes": ["The parameters are for atoms at rest. They are calculated with harder PAW data than usual. Velocities are for the γ ray of 77.3 keV.", "The values leave out spin–orbit coupling."], "values": {"sites": {"Au": {"isomer_shift_mm_per_s": null, "quadrupole_splitting_mm_per_s": 0}}}, "structure": {"cell": {"a": 6.357}, "sites": [["Rh", "8c", 0.25, 0.25, 0.25], ["Au", "4a", 0, 0, 0], ["Sn", "4b", 0.5, 0.5, 0.5]], "relaxed_in": "r²SCAN", "starting_structure": "a calculated one from the Alexandria database"}, "ground_state": {"method": "r²SCAN", "program": "dft", "energy_above_hull_meV_per_atom": 38, "magnetic_order": "none"}, "notes_on_the_results": {"notes": ["At Au the isomer shift comes out as +0.54 mm/s.", "By Löwdin's projections, Au's d orbitals hold 9.67 electrons. These counts move charge from anions to cations, so they compare only between sites with like neighbours, and to about 0.03 electron.", "The isomer shift is against a source in Pt, from the density at the nucleus by a straight line that is fitted to the measured shifts of 12 sites. It misses those by nearly a fifth of their range, so the shift isn't given as a value."]}, "run_times": {"this_property": ["r²SCAN single point with electric field gradients, 2 runs (4 atoms, 800 eV cutoff): 21 s (18×18×18 k-mesh) and 42 s (25×25×25 k-mesh) on 4 vCPUs (AMD EPYC).", "r²SCAN single point (4 atoms, 15×15×15 k-mesh): 9 s on 4 vCPUs (AMD EPYC).", "Together these used 4.8 vCPU-minutes."]}}